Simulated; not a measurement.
{"fragment": "cyclo[CH(SiI3)CHCHCHCH]", "formula": "SiC5H5I3", "face": "IrSi(011)", "about": "Part of a network of reactions for the thermal atomic layer deposition of IrSi on itself. The slab was cut from the crystal at rev-vdW-DF2's lattice (a = 5.556, b = 3.295, c = 6.265 Å), and is 7.4 Å thick, with its lowest 50% of atoms held and Si outermost. In rev-vdW-DF2 it had the lowest surface energy, by only 1 to 3%, of 38 endings of 9 low-index faces that aren't polar, each in its smallest cell, at chemical potentials midway between those of the film's equilibria with its two neighbouring solids. In rev-vdW-DF2's tests of this slab with Cl, CO and an adatom, a finer k-mesh than the energies' moved an energy of adsorption by up to 0.03 eV (1.6%), and more held layers by 0.07 eV (4.1%), where the percentages are of those energies' mean size.", "method": "Plane-wave PAW DFT. rev-vdW-DF2 made the structures and vibrations, from starts that learned potentials proposed, and r²SCAN+rVV10, optB88-vdW and RPBE are single points on those structures. optB88-vdW is close kin to rev-vdW-DF2, so their agreement shows little, and RPBE has no dispersion, so it binds large fragments too weakly. A star marks what is adsorbed. Each fragment is alone in its cell on a clean face, where a film that grows is crowded and rough. Energies are electronic, with no zero-point energy unless they say so. The slab is Ir48Si48, with its lowest 48 atoms held, in a cell of 1.57 nm² by 27.5 Å, with a dipole correction. Its k-mesh is 2×2 shifted for structures and 2×2 shifted for energies, which are extrapolated from a Gaussian smearing of 0.2 eV. Each energy had a search for lower electronic states. rev-vdW-DF2's also tested for a magnet, and the other methods have spin only where it found one. Free molecules and solids were relaxed in rev-vdW-DF2 too, in cells and meshes of their own, and each method has one cutoff for them and the slab. Atoms count as bonded within 1.22 times the sum of their covalent radii plus 0.1 Å, and hollows of different stacking aren't told apart. Wavenumbers are with the slab held still, so by the reduced mass the stretch of a bond to one of its atoms is too low, by up to about half where that atom is much the lighter.", "search": "The learned potential PET-MAD relaxed 112 starts, which were made by bringing the free molecule down onto the face, so a form that lies behind a barrier isn't among them. It then tried 96 changes to the lowest. Another learned potential relaxed 144 more starts. DFT relaxed 5 of the proposed structures.", "known_errors": ["Against 9 binding energies of H, O and small molecules on Ru, Rh and Ir, derived from measurements, the mean absolute error was 0.33 eV (29% of the mean size) in rev-vdW-DF2, 0.49 (43%) in r²SCAN+rVV10, 0.33 (29%) in optB88-vdW and 0.29 (25%) in RPBE. In rev-vdW-DF2, all of them were too strong. RPBE's error is mostly that of NH₃ and two alkanes, which it binds too weakly or not at all. In rev-vdW-DF2, 7 differences between them of over 0.2 eV (0.61 on average) were 25% off, and 100% had the right sign. So rev-vdW-DF2 missed our pass mark (0.2 eV and 25%, with differences under 50% off and 85% right in sign). Trends between faces are barely tested. No measured case had a halogen, a precursor or a large ligand, or was on Mo or a compound.", "A random 75 early fragments were searched again, about three times as hard and from another seed. In rev-vdW-DF2 that found a state over 0.1 eV lower (3% of a mean formation energy) in 6 of them, by at most 0.8 eV. The larger ones among them had had about 50 to 65 starts on PET-MAD, where later ones have 112."], "adsorption_energy_eV": {"reaction": "cyclo[CH(SiI3)CHCHCHCH](g) → cyclo[CH(SiI3)CHCHCHCH]*", "rev-vdW-DF2": -1.96, "r²SCAN+rVV10": -2.35, "optB88-vdW": -1.89, "RPBE": -0.49, "range": "1.86 eV, 111% of their mean size (0.46 eV without RPBE)", "signs": "agree"}, "formation_energy_eV": {"reaction": "3 HI(g) + SiH4(g) + 5 CH4(g) → cyclo[CH(SiI3)CHCHCHCH]* + 11 H2(g)", "rev-vdW-DF2": 1.85, "r²SCAN+rVV10": 2.14, "optB88-vdW": 1.82, "RPBE": 4.38, "range": "2.56 eV, 100% of their mean size (0.32 eV without RPBE)", "signs": "agree"}, "desorption": {"about": "Whole, by detailed balance with an ideal gas, assuming that every collision sticks with no barrier, on 15 sites a nm². It may react sooner. The adsorbate's atoms vibrate harmonically on a rigid slab, with imaginary modes and those under 50 cm⁻¹ raised to that, which understates the entropy of what is loosely bound.", "°C": [200, 300, 400], "rev-vdW-DF2_zero_point_change_on_adsorbing_eV": 0.03, "free_energy_of_adsorption_at_10_Pa_eV": {"rev-vdW-DF2": [-0.33, 0.0, 0.33], "r²SCAN+rVV10": [-0.72, -0.39, -0.06], "optB88-vdW": [-0.26, 0.07, 0.4]}, "log10_rate_constant_per_s": {"rev-vdW-DF2": [0.0, 3.5, 6.0], "r²SCAN+rVV10": [-4.1, 0.1, 3.1], "optB88-vdW": [0.8, 4.2, 6.5], "range": [4.9, 4.1, 3.4]}, "unbound_at_this_structure_or_too_weakly_bound_for_a_rate_in": ["RPBE"]}, "in_rev-vdW-DF2": {"bonded": "C to 1 Si (×2); C to 1 Ir", "bonds_to_the_slab_Å": {"C7–Si(s)": [1.94], "C11–Ir(s)": [2.36], "C13–Si(s)": [1.92]}, "own_bonds_Å": {"I1–Si2": 2.47, "Si2–I3": 2.46, "Si2–I4": 2.46, "Si2–C5": 1.88, "C5–C7": 1.55, "C7–C9": 1.5, "C9–C11": 1.4, "C5–C13": 1.56, "C11–C13": 1.51}, "bader_charge_e": -1.16, "bader_charges_e": {"I1": -0.47, "Si2": 1.98, "I3": -0.47, "I4": -0.47, "C5": -0.66, "C7": -0.57, "C9": -0.09, "C11": -0.09, "C13": -0.6}, "work_function_eV": {"clean": 4.95, "with_it": 4.94}, "d_band_centre_of_the_bonded_atoms_when_clean_eV": -2.14, "largest_move_of_a_slab_atom_Å": 0.21, "wavenumbers_cm-1": "6 10 16 41 42 45 76 83 125 156 183 254 266 313 369 391 408 568 647 704 745 755 778 872 891 907 939 971 992 1043 1066 1131 1182 1205 1233 1289 1410 2842 2964 2986 3082 3105", "poses_and_their_eV_above_it_on_the_structures_mesh": [["C to 1 Si (×2); C to 1 Ir", 0.0], ["C to 1 Si (×2)", 0.01], ["C to 1 Si (×2); C to 1 Ir (×2)", 0.07]], "structure_Å": "I1 0.00 0.00 4.34; Si2 -1.93 -1.53 4.16; I3 -1.22 -3.84 4.65; I4 -3.74 -0.84 5.67; C5 -2.49 -1.47 2.36; H6 -1.58 -1.78 1.82; C7 -3.67 -2.42 2.03; H8 -3.87 -3.22 2.76; C9 -4.83 -1.50 1.76; H10 -5.87 -1.81 1.83; C11 -4.41 -0.18 1.62; H12 -5.09 0.68 1.66; C13 -2.93 -0.04 1.92; H14 -2.71 0.76 2.64; Si(s) -3.61 -3.02 0.19; Ir(s) -4.49 -0.85 -0.64; Si(s) -2.34 0.31 0.14"}, "run_times": ["a search for a fragment's poses with the learned potential PET-MAD (110 atoms): 762 s on 16 vCPUs (AMD EPYC).", "relaxations with a learned potential, and not DFT (110 atoms): 19 s on one shared H100.", "rev-vdW-DF2 relaxation of a slab, 6 runs (96 to 110 atoms): 55 to 696 s each on 16 vCPUs (AMD EPYC, Intel Xeon).", "rev-vdW-DF2 single point on a slab, with a search for lower electronic states, 4 runs (96 to 110 atoms): 26 to 314 s each on 16 vCPUs (AMD EPYC).", "r²SCAN+rVV10 single point on a slab, with a search for lower electronic states, 2 runs (96 to 110 atoms): 161 to 484 s each on 16 vCPUs (AMD EPYC, Intel Xeon).", "optB88-vdW single point on a slab, with a search for lower electronic states, 2 runs (96 to 110 atoms): 31 to 66 s each on 16 vCPUs (AMD EPYC).", "RPBE single point on a slab, with a search for lower electronic states, 2 runs (96 to 110 atoms): 26 to 121 s each on 16 vCPUs (AMD EPYC, Intel Xeon).", "rev-vdW-DF2 force constants of an adsorbate by finite differences in the DFT code, 3 runs (110 atoms): 628 to 1,944 s each on 16 vCPUs (AMD EPYC, Intel Xeon)."]}